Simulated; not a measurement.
{"formula": "Y3Bi2Te", "space_group": "P-3m1", "property": "relaxed structure and formation energy", "method": {"name": "r²SCAN+rVV10", "program": "our DFT code"}, "notes": ["The values with spin–orbit coupling rest on a further run, with no atom moved. All the others leave it out. In our tests on six compounds, our DFT code and VASP differed by 0.01 eV per atom on average in the coupling's effect on the formation energy.", "The hull is built from a list of measured and predicted phases of these elements, in the same method. Most of those were relaxed by a learned potential and then loosely by DFT, which in a few left the potential's cell as it was.", "In our tests the cohesive energies of 22 transition metals missed by 0.4 eV per atom on average, and a compound carries its elements' errors in proportion.", "Without spin–orbit coupling, which lowers free atoms of Tl, Pb, Bi and Po, the cohesive energy is too high.", "The states at the Fermi level are averaged over about 0.1 eV.", "A label such as Y1 counts that element's sites, in the structure's order.", "The formation energy is relative to hcp Y (ferromagnetic in r²SCAN+rVV10, unlike the real metal; the moments lower that metal by about 40 meV per Y atom), rhombohedral Bi and trigonal Te."], "structure": {"cell": {"a": 4.416, "c": 10.813}, "sites": [["Y", "1a", 0, 0, 0], ["Y", "2d", "1/3", "2/3", 0.3311], ["Bi", "2d", "1/3", "2/3", 0.8318], ["Te", "1b", 0, 0, 0.5]], "relaxed_in": "r²SCAN+rVV10", "before_relaxation": {"source": "a guess, made by putting other elements into a known structure and scaling its cell", "space_group": "P-3m1", "cell": {"a": 4.422, "c": 10.83}, "sites": [["Y", "1a", 0, 0, 0], ["Y", "2d", "1/3", "2/3", 0.3522], ["Bi", "2d", "1/3", "2/3", 0.8245], ["Te", "1b", 0, 0, 0.5]]}}, "values": {"formation_energy_eV_per_atom": -1.298, "energy_above_hull_meV_per_atom": 9, "cohesive_energy_eV_per_atom": 4.74, "band_gap_eV": 0.0, "states_at_fermi_level_per_eV_per_atom": 0.3, "unenhanced_sommerfeld_coefficient_mJ_per_K2_per_mol_of_atoms": 0.71, "density_g_per_cm3": 7.39, "volume_Å3_per_atom": 30.44, "magnetic_order": "none", "formation_energy_with_spin_orbit_eV_per_atom": -1.278, "band_gap_with_spin_orbit_eV": 0.0, "states_at_fermi_level_with_spin_orbit_per_eV_per_atom": 0.31, "dimensions_of_bonding": 3, "is_polar": false, "nearest_neighbours_Å": {"Y–Bi": 3.1, "Y–Te": 3.14}, "neighbours": {"Y1": "6 Bi at 3.13 Å [octahedron]", "Y2": "3 Bi at 3.10 Å and 3 Te at 3.14 Å", "Bi": "6 Y (3 at 3.10 and 3 at 3.13 Å) [octahedron]", "Te": "6 Y at 3.14 Å [TeY₆ octahedron]"}, "lowest_mixture_of_other_formulas": [{"formula": "Y4Bi3Te", "space_group": "I4/mmm", "share_of_atoms": 0.889, "formation_energy_eV_per_atom": -1.272, "structure_is_from": "Alexandria"}, {"formula": "YTe", "space_group": "P6_3/mmc", "share_of_atoms": 0.111, "formation_energy_eV_per_atom": -1.578, "structure_is_by_analogy": true}], "energy_above_that_mixture_meV_per_atom": 8}, "notes_on_the_results": {"notes": ["DFT reaches this structure both by itself and after a learned potential has taken the relaxation's first steps. No distortion of lower symmetry was looked for, except any that an order of spins or orbitals brings, so the crystal may be unstable against one.", "Through its 3 Te, Y2 shares edges with 3 Y, and corners with 9 Y (Y–Te–Y 90 to 180°). That count leaves out Bi.", "The crystal lies 9 meV per atom above another structure of this formula, one from OQMD in space group Immm. That structure has a formation energy of −1.306 eV per atom and 30.5 Å³ per atom, and is listed with 6 atoms in its primitive cell. On its own mesh of k-points, that structure's gap is zero in r²SCAN+rVV10.", "The YTe in the mixture lies 35 meV per atom below a measured form, which is in space group Fm-3m (COD 9008769).", "No lower state came from starting with parallel spins."], "on_the_method": {"known_error": "On compounds with a large volume per atom in our tests, it missed measured formation enthalpies by 0.06 eV per atom and volumes by 1.7% on average. Its competing phases and elements may have used any of our builds. Put on one zero, their energies agreed within 0.13 meV per atom in nine of ten, but about one magnetic run in fifty ended in another state."}}, "run_times": {"relaxation_and_ground_state": ["The learned potential PET-MAD, first guess at the structure, which DFT may not use (6 atoms): 10 s on 4 vCPUs (AMD EPYC).", "Our DFT code, r²SCAN+rVV10 single point, 6 runs (6 atoms): from 6 s to 20 s (both of those: 75 k-points, spin-polarised) on 4 vCPUs, summing to 74 s.", "Our DFT code, r²SCAN+rVV10 relaxation (6 atoms, 243 k-points, 5 steps): 7 s on 16 vCPUs (AMD EPYC).", "Our DFT code, r²SCAN+rVV10 relaxation (6 atoms, 72 k-points, 5 steps): 17 s on 4 vCPUs (Intel Xeon).", "Our DFT code, r²SCAN+rVV10 single point with band energies (6 atoms, 243 k-points, bands at 139 k-points): 6 s on 16 vCPUs (AMD EPYC).", "Our DFT code, r²SCAN+rVV10 single point with density of states (6 atoms, 144 k-points, 1,152-point k-mesh for the density of states): 8 s on 16 vCPUs (Intel Xeon).", "Our DFT code, r²SCAN+rVV10+SOC single point with density of states (6 atoms, 144 k-points, 1,152-point k-mesh for the density of states): 12 s on 16 vCPUs (Intel Xeon).", "Together these used 16 vCPU-minutes."]}}